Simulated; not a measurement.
{"formula": "Na2LaYS4", "space_group": "P2/m", "property": "refractive index and optical absorption", "method": {"name": "r²SCAN by independent particles, moved to HSE06's gap, without excitons, local fields, phonons or spin–orbit coupling", "program": "dft", "known_error": "In our tests on 54 crystals with direct gaps over 1.2 eV, it missed the refractive index measured below the gap by 3% on average, while Abbe numbers were about a quarter too high, and absorption near the edge was often only half the measured."}, "notes": ["r²SCAN misplaces the f levels of La, so the transitions from or to them are unreliable.", "The onsets share the error of HSE06's gap. In our tests on 150 semiconductors to which it gave 1 to 4 eV, HSE06 missed the measured gap by 0.3 eV on average, and was up to about 1 eV too narrow in ionic ones.", "The remaining notes are on the crystal's structure and ground state.", "The gap in r²SCAN is typically 20 to 30% too narrow, by our tests."], "structure": {"cell": {"a": 7.034, "b": 4.099, "c": 7.109, "beta": 109.67}, "sites": [["Na", "1a", 0, 0, 0], ["Na", "1f", 0, 0.5, 0.5], ["La", "1e", 0.5, 0.5, 0], ["Y", "1g", 0.5, 0, 0.5], ["S", "2m", 0.2653, 0, 0.7431], ["S", "2n", 0.27, 0.5, 0.2671]], "relaxed_in": "r²SCAN", "starting_structure": "a calculated one from the Alexandria database"}, "values": {"refractive_index_at_long_wavelengths": 2.21, "electronic_permittivity": 4.87, "refractive_index_at_589_nm": 2.32, "refractive_index_at_589_nm_by_polarisation": {"perpendicular to the bc plane": 2.22, "along b": 2.36, "along c": 2.37}, "birefringence_at_long_wavelengths": 0.116, "birefringence_at_589_nm": 0.142, "abbe_number": 15, "onset_of_direct_absorption_at_1_per_μm_eV": 3.75, "onset_above_band_gap_eV": 0.45, "onset_of_direct_absorption_at_10_per_μm_eV": 3.92, "direct_absorption_at_589_nm_per_μm": 0, "efficiency_of_an_ideal_solar_cell_0.5_μm_thick_by_direct_absorption_percent": 0.4}, "ground_state": {"method": "r²SCAN", "program": "dft", "energy_above_hull_meV_per_atom": 12, "magnetic_order": "none"}, "notes_on_the_results": {"notes": ["Every transition is moved up by 0.51 eV, which makes the least direct gap 3.33 eV, as in HSE06. The band gap in HSE06 is 3.29 eV, and without phonons nothing is absorbed between the two.", "The transition across r²SCAN's least direct gap, at Γ, is weak: its Kane energy 2|p|²/m is 0.02 eV, as a mean over polarisations. That is summed over the 2 transitions within about 0.03 eV of the lowest. The first transition at that point whose mean Kane energy is 1 eV or more lies 0.62 eV higher.", "Direct absorption that is under 1 per μm, but can still matter in a thick piece, begins at the least direct gap of 3.33 eV.", "Some polarisation reaches 1 per μm at 3.70 eV, and at 3.81 eV all of them do, a spread of 0.11 eV. The first polarisation lies along b and the last perpendicular to the bc plane, 90° apart.", "Up to 10 eV, the mean ε₂, smoothed by 0.1 eV, has peaks of 6.4 at 4.5 eV and 8.9 at 7.2 eV."]}, "run_times": {"this_property": ["HSE06 single point with band energies (8 atoms, 54 k-points, bands at 7 k-points): 13 s on 16 vCPUs (Intel Xeon).", "r²SCAN single point with independent-particle optics (8 atoms, 96 k-points, 24-point k-mesh for the optics, 85 bands, k·p interpolation between the k-points): 61 s on 4 vCPUs (Intel Xeon).", "r²SCAN single point with independent-particle optics (8 atoms, 96 k-points, 1 k-point for the optics, 34 empty bands): 21 s on 4 vCPUs (Intel Xeon).", "Together these used 8.9 vCPU-minutes."]}}